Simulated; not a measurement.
{"formula": "Tl2S", "space_group": "P31m", "property": "electric field gradients and quadrupole couplings", "method": {"name": "r²SCAN+rVV10", "program": "dft", "known_error": "In our tests on 74 crystals, 83 quadrupole couplings of various elements lay typically 10% from the measured ones, and within 25% four times in five, though small ones can be far off."}, "notes": ["The gradients are for atoms at rest. Vzz is the tensor's principal value of largest size. A coupling is the size of eQVzz/h, for the isotope's tabulated quadrupole moment Q (Stone, IAEA, INDC(NDS)-0833, 2021). A site's number counts its element's sites in the structure's order.", "Spin–orbit coupling is left out, which can move the gradients at and beside Tl. In our tests it moved some heavy elements' by next to nothing, and Bi's in Bi₂Se₃ by over half.", "We haven't compared a gradient at Tl1 and Tl2 with measurement, so the known error doesn't cover it.", "The remaining notes are on the crystal's structure and ground state.", "Without spin–orbit coupling, a narrow gap in r²SCAN+rVV10 of a compound of Sb, Te, Hg or Tl can be too wide as well as too narrow.", "With spin–orbit coupling a gap in r²SCAN+rVV10 is usually too narrow, so it needn't be nearer the real one than the gap without."], "caution": "Some of these results are doubtful; see the notes after them.", "values": {"sites": {"Tl1": {"Vzz_1e21_V_per_m2": 11.5, "asymmetry": 0.88}, "Tl2": {"Vzz_1e21_V_per_m2": -12.6, "asymmetry": 0.78}, "S1": {"Vzz_1e21_V_per_m2": -2.77, "asymmetry": 0.0, "Vzz_axis": "along c", "isotope": "33S", "quadrupole_coupling_size_MHz": 4.65, "highest_NQR_line_MHz": 2.32}, "S2": {"Vzz_1e21_V_per_m2": -1.12, "asymmetry": 0.0, "Vzz_axis": "along c", "isotope": "33S", "quadrupole_coupling_size_MHz": 1.88, "highest_NQR_line_MHz": 0.942}}}, "structure": {"cell": {"a": 7.032, "c": 6.082}, "sites": [["Tl", "3c", 0.2903, 0, 0], ["Tl", "3c", 0.6249, 0, 0.4521], ["S", "1a", 0, 0, 0.6264], ["S", "2b", "1/3", "2/3", 0.7713]], "relaxed_in": "r²SCAN+rVV10", "starting_structure": "a calculated one from the Materials Project"}, "ground_state": {"method": "r²SCAN+rVV10", "program": "dft", "energy_above_hull_meV_per_atom": 0, "magnetic_order": "none"}, "notes_on_the_results": {"notes": ["By Löwdin's projections, S1's p orbital along the axis of Vzz holds 1.57 electrons, and the two across it 1.51 each on average; S2's p orbital along the axis of Vzz holds 1.54 electrons, and the two across it 1.52 each on average. These counts move charge from anions to cations, so they compare only between sites with like neighbours, and to about 0.03 electron. In our tests an imbalance of under 0.2 electron followed the gradient poorly.", "Where the asymmetry is near 1, Vzz's sign and axis say little.", "The remaining notes are on the crystal's structure and ground state.", "The crystal's relaxation began in space group R3 with 27 atoms in the primitive cell, and ended within 0.03 Å of the higher symmetry of space group P31m."]}, "run_times": {"this_property": ["r²SCAN+rVV10 single point with electric field gradients (9 atoms, 150 k-points): 17 s on 4 vCPUs (AMD EPYC).", "r²SCAN+rVV10 single point (9 atoms, 150 k-points): 24 s on 4 vCPUs (AMD EPYC).", "Together these used 2.7 vCPU-minutes."]}}